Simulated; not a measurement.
{"formula": "NaCeIn2I6", "space_group": "R3", "property": "magnetic ground state among collinear orders", "method": {"name": "r²SCAN+U (U = 1 eV on Ce)", "program": "dft", "known_error": "On oxides and halides of Ce and uranium we have tested it on only two measured magnets, which are too few to give its error."}, "notes": ["The moments are spins alone, and a site's is that within a sphere whose radius is about 0.4 of its atom's shortest bond.", "The electrons with a U may settle in several states, and this is the lowest that a search found in this cell. The moment on Ce is the spin alone, without the orbital moment, which opposes the spin and is usually larger.", "The ground state leaves out spin–orbit coupling, which may narrow its gap.", "In our tests on UO₂, CeO₂ and CeF₃, the gap in r²SCAN+U was about 1 to 3 eV too narrow (against the measured gaps in Chen and Kaltsoyannis, J. Phys. Chem. C 126, 11426, 2022; Lukens et al., Chemical Science, 2023; and Itoh et al., Journal of Luminescence, 2009)."], "caution": "Some of these results are doubtful; see the notes after them.", "values": {"magnetic_order": "ferromagnetic", "kind_of_order_is_decided_in_this_method": false, "net_moment_μB_per_formula_unit": 1.0, "magnetisation_T": 0.026, "site_moments_μB": {"Ce": 1.03}, "list_of_orders": [{"order": "spins opposed in 2/3 of the Ce–Ce pairs at 8.52 Å and 1/3 at 8.70 Å", "energy_meV_per_magnetic_atom": -0.1}, {"order": "spins opposed in none of the Ce–Ce pairs at 8.52 Å and all at 8.70 Å", "energy_meV_per_magnetic_atom": -0.1}, {"order": "spins opposed in 2/3 of the Ce–Ce pairs at 8.52 Å and 2/3 at 8.70 Å", "energy_meV_per_magnetic_atom": -0.1}, {"order": "parallel spins", "energy_meV_per_magnetic_atom": 0}]}, "structure": {"cell": {"a": 8.522, "c": 21.514}, "sites": [["Na", "3a", 0, 0, 0], ["Ce", "3a", 0, 0, 0.495], ["In", "3a", 0, 0, 0.2918], ["In", "3a", 0, 0, 0.7972], ["I", "9b", 0.067, 0.3404, 0.5722], ["I", "9b", 0.0642, 0.7084, 0.0707]], "relaxed_in": "r²SCAN+U (U = 1 eV on Ce)", "starting_structure": "a calculated one from the Alexandria database"}, "ground_state": {"method": "r²SCAN+U", "program": "dft", "energy_above_hull_meV_per_atom": 31}, "notes_on_the_results": {"notes": ["By their coarse meshes of k-points, the list's energies can be several meV off.", "The magnetic order is undecided, since the lowest states are too close to rank with confidence. One of them has opposed spins and no net moment, and the values are for another. The spins lie 8.5 Å or more apart and hardly couple, so they would be paramagnetic at all but the lowest temperatures.", "This is the lowest state found from five collinear starts. The list's distances and energies, per Ce, are from rougher runs with fewer k-points, on the structure relaxed from parallel spins. With the full k-points, and relaxed only where that promised a gain, the best other state lies within 0.1 meV per Ce of it. The list leaves out the state without moments, which lies at +988.", "Its bands and formation energy have no values with spin–orbit coupling, since the further runs for that didn't find the crystal's magnetic state again.", "The sizes of their spin moments in μB with the coupling, and in brackets without it, are: Ce 1.02 (1.03), net 0.99 (1.00) per formula unit."]}}